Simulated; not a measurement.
{"formula": "HfCoPt2", "space_group": "I4/mmm", "property": "magnetic ground state among collinear orders", "method": {"name": "r²SCAN", "program": "dft", "known_error": "On metals of V to Ni other than oxides and halides in our tests, it told rightly whether a magnet has a net moment or is an antiferromagnet in 82 of 96, made strong magnets' net moments 14% too large on average, and gave moments to 13 of 22 that have no magnetic order. Its competing phases and elements may have used any of our builds. Put on one zero, their energies agreed within 0.13 meV per atom in nine of ten, but about one magnetic run in fifty ended in another state."}, "notes": ["The moments are spins alone, and a site's is that within a sphere whose radius is about 0.4 of its atom's shortest bond.", "The values with spin–orbit coupling rest on a further run, with no atom moved and the spins started along c. All the others leave it out.", "Moments that are too large can reverse the polarisation's sign, as they do in iron.", "r²SCAN puts the magnetic metals Cr, Fe and Co too low in energy beside many of their compounds, so one that has been made can seem unstable, most of all where that element is among its competing phases.", "In our tests r²SCAN made most magnetic metals' net moments too large, a few by over half. A weak moment can be several times too large, and even a large one may not be real."], "caution": "Some of these results are doubtful; see the notes after them.", "structure": {"cell": {"a": 3.939, "c": 7.909}, "sites": [["Hf", "2a", 0, 0, 0], ["Co", "2b", 0, 0, 0.5], ["Pt", "4d", 0, 0.5, 0.25]], "relaxed_in": "r²SCAN", "starting_structure": "a calculated one from the Alexandria database"}, "values": {"magnetic_order": "ferromagnetic", "kind_of_order_is_decided_in_this_method": true, "net_moment_μB_per_formula_unit": 1.8, "magnetisation_T": 0.34, "site_moments_μB": {"Hf": -0.12, "Co": 1.91, "Pt": 0.12}, "spin_polarisation_at_fermi_level_percent": -10, "with_spin_orbit": {"sizes_of_spin_moments_μB": {"Co": 1.9}, "net_spin_moment_μB_per_formula_unit": 1.79}, "without_it_on_the_same_k_points": {"sizes_of_spin_moments_μB": {"Co": 1.91}, "net_spin_moment_μB_per_formula_unit": 1.8}, "list_of_orders": [{"order": "parallel spins", "energy_meV_per_magnetic_atom": 0}, {"order": "spins opposed in half of the Co–Co pairs at 3.94 Å and 1/4 at 4.84 Å", "energy_meV_per_magnetic_atom": 73}, {"order": "spins opposed in all of the Co–Co pairs at 3.94 Å and half at 4.84 Å", "energy_meV_per_magnetic_atom": 76}, {"order": "spins opposed in none of the Co–Co pairs at 3.94 Å and all at 4.84 Å", "energy_meV_per_magnetic_atom": 99}]}, "ground_state": {"method": "r²SCAN", "program": "dft", "energy_above_hull_meV_per_atom": 43}, "notes_on_the_results": {"notes": ["By their coarse meshes of k-points, the list's energies can be several meV off.", "The polarisation is averaged over about 0.1 eV, and is negative since it favours the minority spin.", "Another structure of this formula, one from Alexandria in space group P4/mmm, lies 21 meV per atom below the crystal.", "This is the lowest state found from six collinear starts. The list's distances and energies, per Co, are from rougher runs with fewer k-points, on the structure relaxed from parallel spins. With the two compared states relaxed and with the full k-points, the best other state (spins opposed in half of the pairs at 3.94 Å and half at 4.84 Å) lies 56 meV per Co higher. The list leaves out further states, from +109 up.", "The best other state, which lay at +109 meV per Co in the rougher runs, has relaxed into a structure that differs from the ground state's by a strain of up to 3.5% and shifts of up to 0.06 Å. A start with parallel spins that is relaxed from there reaches no clearly lower form."]}}